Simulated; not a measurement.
{"formula": "Ba3Ca2Ge2N6", "space_group": "C2/c", "property": "large polarons", "method": {"name": "r²SCAN, by Fröhlich's model and Feynman's solution of it, from the band masses, the Born charges and the vibrations at Γ", "program": "dft", "known_error": "In our tests on six simple semiconductors and halides, the electrons' coupling lay within 20% of the value that follows from measurements in five (listed by Devreese, arXiv:cond-mat/0004497) and was half of it in CuCl (whose measured phonon we took from memory), and holes, edges of d or f bands and compounds of Pb, Bi or Po weren't tested."}, "notes": ["Masses are in electron masses, at the polar phonons' energy from each band edge, and α is the Fröhlich coupling. The model leaves out short-range forces, which can trap a carrier whatever its α.", "Here k is in the reciprocal vectors of the cell that is given.", "The remaining notes are on the crystal's structure and ground state.", "The gap in r²SCAN is typically 20 to 30% too narrow, by our tests."], "values": {"electron_frohlich_coupling": 1.51, "electron_polaron_binding_meV": 67, "electron_polaron_mass_m_e": 0.51, "hole_frohlich_coupling": 3.41, "hole_polaron_binding_meV": 156, "hole_polaron_mass_m_e": 4.3, "mean_longitudinal_polar_phonon_meV": 44}, "structure": {"cell": {"a": 10.241, "b": 6.894, "c": 13.647, "beta": 101.2}, "sites": [["Ba", "4e", 0, 0.1021, 0.25], ["Ba", "8f", 0.0571, 0.2373, 0.992], ["Ca", "8f", 0.152, 0.4325, 0.7187], ["Ge", "8f", 0.2194, 0.3584, 0.4181], ["N", "8f", 0.0547, 0.4653, 0.3682], ["N", "8f", 0.164, 0.0957, 0.6673], ["N", "8f", 0.2088, 0.081, 0.4432]], "relaxed_in": "r²SCAN", "starting_structure": "a guess, made by putting other elements into another crystal's structure, and relaxing or resizing it with learned potentials"}, "ground_state": {"method": "r²SCAN", "program": "dft", "energy_above_hull_meV_per_atom": 0, "magnetic_order": "none"}, "notes_on_the_results": {"notes": ["ε∞ is 5.50 and ε₀ is 19.7, and 1/ε∞ − 1/ε₀, as a mean over directions, is 0.131. The longitudinal polar modes that screen most lie between 15 and 90 meV. One mean stands for them only roughly.", "Electrons, at Γ: the conductivity mass is 0.38, and α uses ⟨√m⟩² = 0.38. Summed over the polar modes, α is 1.51, and with a mean phonon of 44 meV the length √(ħ/2mω) is 15.1 Å. The polaron is bound by 67.3 meV, and its mass is 0.51.", "Holes, at the zone-boundary point k = (1, 0, 0): the conductivity mass is 1.8, and α uses ⟨√m⟩² = 2.0. Summed over the polar modes, α is 3.41, and with a mean phonon of 44 meV the length √(ħ/2mω) is 6.7 Å. The polaron is bound by 156 meV, and its mass is 4.3. With the band's anisotropy, the coupling is taken to add to the polaron's mass as α = 3.84 would in a round band. By direction and band, the masses run from about 1.1 to 5.4 or more, so one mass stands for them only roughly."]}, "run_times": {"this_property": ["r²SCAN DFPT Γ-point phonons, permittivity and Born charges with their ground state (26 atoms, 32 k-points, further k-points of its own for the field's response): 70 s on 16 vCPUs (AMD EPYC).", "r²SCAN single point with band energies, 4 runs (26 atoms, 24 k-points): from 12 s (bands at 15 k-points) to 53 s (bands at 105 k-points) on 16 vCPUs (Intel Xeon), summing to 1.9 min.", "r²SCAN single point with band energies (26 atoms, 24 k-points, bands at 8 k-points): 26 s on 4 vCPUs (Intel Xeon).", "Together these used 52 vCPU-minutes."]}}